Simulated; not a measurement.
{"formula": "CaLa4Y4", "space_group": "P-1", "property": "relaxed structure and formation energy", "method": {"name": "r²SCAN", "program": "dft", "known_error": "On alloys and other crystals with few anions or none in our tests, it missed measured formation enthalpies by 0.05 eV per atom and volumes by 1.5% on average. Its competing phases and elements may have used any of our builds. Put on one zero, their energies agreed within 0.13 meV per atom in nine of ten, but about one magnetic run in fifty ended in another state."}, "notes": ["A learned potential took the relaxation's first steps, and DFT finished it. No distortion of lower symmetry was looked for, except any that an order of spins or orbitals brings, so the crystal may be unstable against one.", "The hull is built from a list of measured and predicted phases of these elements, in the same method. Most of those were relaxed by a learned potential and then loosely by DFT, which in a few left the potential's cell as it was.", "In our tests the cohesive energies of 22 transition metals missed by 0.4 eV per atom on average, and a compound carries its elements' errors in proportion.", "The states at the Fermi level are averaged over about 0.1 eV.", "A label such as La1 counts that element's sites, in the structure's order.", "The formation energy is relative to fcc Ca, double hcp La and hcp Y (ferromagnetic in r²SCAN, unlike the real metal; the moments lower that metal by about 40 meV per Y atom).", "Our list of phases has no other structure of this formula, so none was compared."], "caution": "Some of these results are doubtful; see the notes after them.", "values": {"formation_energy_eV_per_atom": 0.055, "energy_above_hull_meV_per_atom": 55, "cohesive_energy_eV_per_atom": 3.76, "band_gap_eV": 0.0, "states_at_fermi_level_per_eV_per_atom": 0.98, "unenhanced_sommerfeld_coefficient_mJ_per_K2_per_mol_of_atoms": 2.3, "density_g_per_cm3": 4.8, "volume_Å3_per_atom": 36.56, "magnetic_order": "antiferromagnetic", "kind_of_order_is_decided_in_this_method": true, "net_moment_μB_per_formula_unit": 0.0, "dimensions_of_bonding": 3, "is_polar": false, "nearest_neighbours_Å": {"Ca–Y": 3.51, "Y–Y": 3.51, "La–Y": 3.52, "La–La": 3.55}, "neighbours": {"Ca": "6 Y at 3.51 to 3.82 Å and 5 La at 3.59 to 3.92 Å", "La1": "5 La at 3.55 to 4.42 Å, 2 Ca at 3.60 and 3.81 Å and 6 Y at 3.66 to 4.22 Å", "La2": "7 La at 3.55 to 4.13 Å, 5 Y at 3.69 to 4.00 Å and 1 Ca at 3.92 Å", "La3": "5 Y at 3.52 to 3.79 Å, 5 La at 3.57 to 3.85 Å and 1 Ca at 3.62 Å", "La4": "8 Y at 3.52 to 3.99 Å, 1 Ca at 3.59 Å and 3 La (1 at 3.66, 1 at 3.67 and 1 at 3.96 Å) [anticuboctahedron]", "Y1": "5 Y at 3.51 to 3.70 Å, 6 La at 3.60 to 3.84 Å and 1 Ca at 3.73 Å [anticuboctahedron]", "Y2": "2 Ca at 3.51 and 3.81 Å, 5 La at 3.52 to 3.91 Å and 5 Y at 3.65 to 3.93 Å [anticuboctahedron]", "Y3": "4 Y (2 at 3.51, 1 at 3.68 and 1 at 3.69 Å), 6 La at 3.52 to 3.83 Å and 1 Ca at 3.55 Å", "Y4": "4 Y at 3.51 to 3.93 Å, 7 La at 3.69 to 4.22 Å and 2 Ca at 3.73 and 3.82 Å"}, "lowest_mixture_of_other_formulas": [{"formula": "La", "share_of_atoms": 0.444}, {"formula": "Y", "share_of_atoms": 0.444}, {"formula": "Ca", "share_of_atoms": 0.111}], "energy_above_that_mixture_meV_per_atom": 55}, "structure": {"cell": {"a": 6.917, "b": 9.382, "c": 10.836, "alpha": 105.4, "beta": 99.7, "gamma": 96.94}, "sites": [["Ca", "2i", 0.0022, 0.2598, 0.2575], ["La", "2i", 0.134, 0.3551, 0.6088], ["La", "2i", 0.2216, 0.9544, 0.3967], ["La", "2i", 0.3341, 0.0693, 0.7464], ["La", "2i", 0.4047, 0.6526, 0.9458], ["Y", "2i", 0.0587, 0.314, 0.9362], ["Y", "2i", 0.2678, 0.0292, 0.0635], ["Y", "2i", 0.3312, 0.5781, 0.2511], ["Y", "2i", 0.4578, 0.6909, 0.5949]], "relaxed_in": "r²SCAN", "before_relaxation": {"source": "a calculated one from the Alexandria database", "space_group": "P-1", "cell": {"a": 6.823, "b": 9.286, "c": 10.778, "alpha": 105.23, "beta": 100.09, "gamma": 96.74}, "sites": [["Ca", "2i", 0.007, 0.2616, 0.2547], ["La", "2i", 0.1277, 0.3572, 0.6073], ["La", "2i", 0.2242, 0.9563, 0.4009], ["La", "2i", 0.3269, 0.0672, 0.7437], ["La", "2i", 0.4073, 0.6534, 0.9484], ["Y", "2i", 0.0598, 0.314, 0.933], ["Y", "2i", 0.2713, 0.0275, 0.0668], ["Y", "2i", 0.337, 0.5803, 0.25], ["Y", "2i", 0.4515, 0.6895, 0.5928]]}}, "notes_on_the_results": {"notes": ["DFT often gives a metal weak moments that the real one lacks, so this one's may not be real."]}, "run_times": {"relaxation_and_ground_state": ["The learned potential PET-MAD, first guess at the structure, which DFT may not use (18 atoms): 17 s on 4 vCPUs (AMD EPYC).", "r²SCAN single point, 41 runs: from 10 s (18 atoms, 60 k-points, light settings) to 16 min (36 atoms, 36 k-points, spin-polarised, light settings) on 16 vCPUs, summing to 3.2 h.", "r²SCAN relaxation, 9 runs (spin-polarised): from 2.1 min (18 atoms, 168 k-points, 2 steps) to 11 min (36 atoms, 36 k-points, 4 steps) on 16 vCPUs, summing to 54 min.", "r²SCAN single point with band energies (36 atoms, 84 k-points, bands at 124 k-points, spin-polarised): 9.4 min on 16 vCPUs (Intel Xeon).", "Together these used 68 vCPU-hours."]}}